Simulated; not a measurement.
{"material": "amorphous SiO₂/largely crystalline HfO₂ with an oxide layer of 75% Sr and 25% Te", "family": "dipole layers between amorphous silica and largely crystalline hafnia", "design": {"dopant": "Te", "codopant": "Sr", "share": 75}, "added_cations_1e14_per_cm2": {"Sr": 5.44, "Te": 1.81}, "method": "Learned potentials made this structure. NEP89 quenched the two films, and PET-MAD relaxed them, and then, with every mass set to 25 u, melted the middle of the stack at 5000 K, held it at 3200 K for 4.5 ps, cooled it to 1400 K in 9 ps and then to 100 K, and relaxed it. r²SCAN at 500 eV (PAW, Γ point, dipole correction) then relaxed it for up to 12 steps, towards 0.12 eV/Å. Atoms tagged 0 stayed where the potentials put them, and those tagged 2 moved as one body. The undoped stacks' and crystalline oxides' values were calculated beforehand in the DFT code, with the same PAW files. A threshold shift is the vacuum step of a blank, which is the same stack with a layer of HfO₂, less this stack's.", "check_against_measurements": "This method missed its check: for six elements, differences between mean shifts were 0.32 V off, where 0.25 was allowed and predicting no change gives 0.44. That supports a large change's direction, and not its size. The other quantities are unchecked. Measured with Sr alone, in other stacks: the most negative of five caps of unknown dose (Kirsch et al., Applied Physics Letters, 2008), whose shifts were 0.25 to 0.6 V in size (Sivasubramani et al., VLSI Symposium 2007). No measured shift was compared for Te.", "limits": "There is no silicon channel, gate metal or fixed charge, and the layer was put at the interface by hand. The potentials have no explicit long-range electrostatics. PET-MAD's energies favour large dipoles more than r²SCAN's do, so it probably exaggerates differences between layers. The slab's free faces can set its gap. The melt's height is fixed by an assumed volume for each oxide, which the added thickness mostly repeats.", "note": "This is one small glass. Its step scatters from glass to glass by 0.6 to 1.2 V, depending on the layer, so only the mean of many is a prediction. A state's shares are as the DFT code divides it among the atoms, and another division would give other shares.", "zero_of_the_shifts": "The blank only adds HfO₂ to HfO₂, which should shift nothing, yet its vacuum step lies 0.26 ± 0.05 V from that of the stack with no layer, for an unknown cause. So the zero of these shifts is unsure by about that much, and those from the blank were mostly more negative than the measured ones.", "threshold_shift_of_all_cells_V": {"mean": -1.175, "standard_error": 0.09, "cells": 128, "mean_from_the_stack_with_no_layer": -0.911}, "r2SCAN": {"vacuum_step_hafnia_less_silica_eV": -1.906, "slab_gap_eV": 3.373, "highest_filled_state_shares": {"O": 0.93, "Si": 0.04, "Hf": 0.0, "Sr": 0.03, "Te": 0.0}, "lowest_empty_state_shares": {"O": 0.43, "Si": 0.02, "Hf": 0.06, "Sr": 0.01, "Te": 0.47}, "threshold_shift_V": 0.081, "largest_force_left_eV_per_angstrom": 0.062, "dopants": {"Sr": {"effective_coordination_number": 5.23, "oxygen_bond_angstrom": 2.498, "share_of_its_oxygens_on_Si": 0.57, "share_of_its_oxygens_on_Hf": 0.39}, "Te": {"effective_coordination_number": 2.93, "oxygen_bond_angstrom": 1.864, "share_of_its_oxygens_on_Si": 0.33, "share_of_its_oxygens_on_Hf": 0.17}}, "Si_O_Si_bridges": 43, "oxygens_on_one_Si": 10, "O_O_bonds": 0}, "structure_from_the_learned_potentials": {"cell_angstrom": [10.5, 10.5, 29.0], "elements": "O Si O O O O O O Si Si O O O Si O O O Si O O Si O O O Si Si O Si Si Si Si O O O O O O Si Si O Si O Si O O O O O Si Si O O O Si O O O Si O O Si O Si O O Si Si O O O O O Hf O O O Hf O O O O O O O O O Hf O Hf O O O O O O O Hf O O O O O Hf O Hf O O O Hf O Hf Hf Hf O O O Hf O Hf Hf O O O Hf Hf O Hf O Hf O O Hf O O O Hf O Hf Hf Hf O Hf O O Sr O O Sr O Sr O Te Sr Sr O O Te O O O O Sr", "tags": "110000110001111101010001101100011000100010010101110001001001010101101000212111222211222212122122111221111212222212121111211221222122111112122111111111111111111111", "positions_angstrom": [[8.551, 3.768, 12.26], [10.316, 0.796, 10.226], [7.84, 9.416, 5.547], [8.157, 5.403, 7.336], [1.144, 0.239, 5.794], [3.814, 4.537, 5.534], [4.946, 9.776, 10.028], [7.014, 0.894, 9.427], [5.002, 1.686, 6.069], [2.759, 5.348, 6.497], [5.724, 2.92, 5.323], [1.192, 10.455, 10.687], [3.262, 9.437, 11.927], [1.634, 9.61, 12.047], [7.256, 5.956, 11.501], [5.267, 7.708, 11.719], [7.448, 3.324, 8.845], [8.638, 5.138, 11.37], [1.737, 1.59, 7.916], [0.046, 2.341, 10.6], [8.158, 5.497, 5.709], [0.932, 2.723, 5.596], [3.029, 6.828, 5.915], [9.112, 4.916, 9.826], [10.242, 7.368, 12.744], [9.995, 9.21, 8.599], [9.818, 8.48, 10.021], [8.123, 2.972, 13.638], [6.322, 9.556, 6.113], [4.019, 7.942, 6.531], [8.679, 4.283, 8.387], [5.262, 5.756, 9.885], [7.334, 8.955, 10.227], [1.177, 5.092, 6.396], [6.14, 9.698, 7.731], [0.122, 8.522, 5.551], [10.473, 7.156, 14.307], [4.744, 5.787, 8.393], [5.435, 4.437, 5.778], [9.903, 0.354, 8.649], [5.614, 6.126, 11.443], [5.652, 0.36, 5.453], [0.051, 3.935, 6.174], [4.831, 5.238, 12.47], [9.838, 3.474, 7.568], [5.182, 2.622, 10.118], [8.956, 8.503, 7.587], [9.146, 0.182, 11.209], [8.727, 9.121, 11.048], [6.249, 2.279, 9.003], [4.578, 7.365, 7.968], [5.369, 8.294, 5.699], [9.338, 4.465, 5.22], [4.818, 9.229, 11.577], [8.583, 6.984, 5.309], [2.973, 9.179, 6.44], [7.339, 1.628, 13.085], [1.333, 9.26, 6.398], [5.412, 1.902, 7.614], [6.788, 3.843, 14.19], [9.041, 8.372, 5.965], [5.725, 10.21, 12.491], [1.845, 1.586, 6.296], [1.079, 8.049, 12.073], [5.596, 4.886, 7.34], [6.428, 0.455, 13.766], [6.414, 9.922, 9.294], [3.397, 1.702, 5.886], [8.915, 8.357, 12.467], [3.217, 5.222, 8.08], [0.969, 8.95, 7.954], [6.674, 5.241, 5.079], [6.373, 7.79, 23.494], [1.052, 3.334, 13.503], [10.329, 6.052, 23.868], [1.095, 2.827, 19.692], [5.64, 10.394, 16.392], [9.08, 2.516, 20.255], [2.271, 9.548, 23.915], [5.076, 9.539, 23.864], [2.589, 4.293, 22.091], [10.37, 4.304, 21.904], [3.859, 6.1, 20.307], [6.232, 5.99, 19.356], [2.272, 6.042, 23.909], [7.845, 0.794, 22.104], [6.371, 0.791, 23.491], [7.517, 9.544, 23.921], [10.187, 4.34, 19.748], [10.376, 0.795, 21.908], [8.195, 5.712, 15.746], [10.321, 2.555, 23.858], [2.595, 0.793, 22.1], [0.937, 5.741, 19.125], [5.126, 7.785, 21.906], [7.848, 7.798, 22.11], [2.749, 9.54, 17.886], [9.187, 2.731, 14.77], [6.726, 3.466, 16.991], [5.119, 4.29, 21.898], [2.265, 2.547, 23.91], [4.024, 9.632, 20.184], [5.221, 0.773, 19.755], [9.514, 9.579, 20.221], [2.62, 2.428, 18.388], [10.378, 7.809, 21.915], [3.668, 4.315, 18.356], [7.842, 4.299, 22.098], [3.71, 6.042, 22.381], [7.512, 2.544, 23.91], [8.96, 6.048, 22.394], [1.122, 4.296, 23.488], [2.698, 6.246, 18.266], [5.125, 0.786, 21.903], [1.676, 8.11, 18.944], [5.074, 6.035, 23.86], [5.271, 7.715, 19.791], [6.854, 8.91, 17.128], [10.379, 7.633, 19.661], [8.01, 9.63, 18.585], [5.07, 2.543, 23.857], [1.427, 9.67, 16.493], [5.308, 1.145, 14.724], [1.127, 7.798, 23.498], [1.122, 0.797, 23.492], [1.655, 2.791, 16.777], [3.711, 9.543, 22.386], [7.517, 6.041, 23.919], [8.955, 2.548, 22.384], [6.569, 9.387, 19.927], [10.327, 9.556, 23.879], [3.706, 2.544, 22.38], [3.944, 2.4, 20.224], [4.095, 7.75, 18.199], [6.422, 2.78, 19.715], [7.902, 2.527, 18.396], [6.654, 0.787, 18.089], [6.367, 4.292, 23.486], [0.021, 0.979, 19.812], [8.964, 9.548, 22.398], [2.596, 7.796, 22.103], [5.134, 4.397, 19.787], [1.703, 0.523, 18.914], [9.194, 6.062, 20.315], [3.252, 1.166, 9.479], [4.059, 9.347, 16.191], [9.284, 3.934, 18.033], [0.196, 4.666, 15.774], [2.736, 2.389, 11.544], [0.726, 1.231, 15.174], [1.277, 10.231, 13.447], [6.55, 4.88, 15.785], [8.614, 8.112, 15.614], [4.912, 2.938, 12.49], [9.202, 0.853, 18.244], [2.122, 6.239, 16.446], [1.273, 3.511, 11.678], [9.881, 5.974, 12.006], [9.262, 8.097, 18.096], [4.096, 0.845, 17.959], [7.131, 9.961, 14.809], [2.268, 8.15, 14.862]]}, "structure_after_r2SCAN": {"cell_angstrom": [10.5, 10.5, 29.0], "elements": "O Si O O O O O O Si Si O O O Si O O O Si O O Si O O O Si Si O Si Si Si Si O O O O O O Si Si O Si O Si O O O O O Si Si O O O Si O O O Si O O Si O Si O O Si Si O O O O O Hf O O O Hf O O O O O O O O O Hf O Hf O O O O O O O Hf O O O O O Hf O Hf O O O Hf O Hf Hf Hf O O O Hf O Hf Hf O O O Hf Hf O Hf O Hf O O Hf O O O Hf O Hf Hf Hf O Hf O O Sr O O Sr O Sr O Te Sr Sr O O Te O O O O Sr", "tags": "110000110001111101010001101100011000100010010101110001001001010101101000212111222211222212122122111221111212222212121111211221222122111112122111111111111111111111", "positions_angstrom": [[8.515, 3.858, 12.155], [10.281, 0.85, 10.188], [7.84, 9.416, 5.547], [8.157, 5.403, 7.336], [1.144, 0.239, 5.794], [3.814, 4.537, 5.534], [4.88, 9.794, 9.964], [6.964, 0.917, 9.453], [5.002, 1.686, 6.069], [2.759, 5.348, 6.497], [5.724, 2.92, 5.323], [1.163, 10.528, 10.635], [3.191, 9.474, 11.875], [1.576, 9.709, 12.002], [7.209, 6.056, 11.468], [5.212, 7.765, 11.672], [7.448, 3.324, 8.845], [8.588, 5.246, 11.314], [1.737, 1.59, 7.916], [-0.044, 2.409, 10.514], [8.158, 5.497, 5.709], [0.932, 2.723, 5.596], [3.029, 6.828, 5.915], [9.097, 4.994, 9.79], [10.123, 7.482, 12.732], [9.995, 9.21, 8.599], [9.777, 8.51, 10.03], [7.994, 3.079, 13.495], [6.322, 9.556, 6.113], [4.019, 7.942, 6.531], [8.679, 4.283, 8.387], [5.215, 5.748, 9.898], [7.287, 8.986, 10.208], [1.177, 5.092, 6.396], [6.14, 9.698, 7.731], [0.122, 8.522, 5.551], [10.297, 7.288, 14.298], [4.744, 5.787, 8.393], [5.435, 4.437, 5.778], [9.903, 0.354, 8.649], [5.568, 6.19, 11.431], [5.652, 0.36, 5.453], [0.051, 3.935, 6.174], [4.787, 5.349, 12.501], [9.838, 3.474, 7.568], [5.149, 2.686, 10.089], [8.956, 8.503, 7.587], [9.12, 0.238, 11.182], [8.671, 9.191, 11.015], [6.229, 2.304, 9.003], [4.578, 7.365, 7.968], [5.369, 8.294, 5.699], [9.338, 4.465, 5.22], [4.74, 9.268, 11.512], [8.583, 6.984, 5.309], [2.973, 9.179, 6.44], [7.258, 1.726, 12.91], [1.333, 9.26, 6.398], [5.412, 1.902, 7.614], [6.631, 3.926, 13.958], [9.041, 8.372, 5.965], [5.653, 10.264, 12.395], [1.845, 1.586, 6.296], [0.976, 8.167, 12.1], [5.596, 4.886, 7.34], [6.31, 0.611, 13.615], [6.369, 9.951, 9.284], [3.397, 1.702, 5.886], [8.801, 8.458, 12.453], [3.217, 5.222, 8.08], [0.969, 8.95, 7.954], [6.674, 5.241, 5.079], [6.036, 8.192, 23.254], [0.862, 3.479, 13.315], [9.992, 6.453, 23.627], [0.743, 3.228, 19.418], [5.355, 10.707, 16.214], [8.73, 2.908, 20.005], [1.934, 9.949, 23.674], [4.739, 9.941, 23.623], [2.253, 4.694, 21.85], [10.033, 4.705, 21.664], [3.544, 6.496, 20.072], [5.917, 6.383, 19.141], [1.935, 6.443, 23.668], [7.509, 1.195, 21.863], [6.035, 1.192, 23.25], [7.181, 9.946, 23.68], [9.825, 4.736, 19.505], [10.04, 1.196, 21.667], [7.858, 5.959, 15.41], [9.985, 2.956, 23.618], [2.258, 1.194, 21.859], [0.586, 6.131, 18.923], [4.79, 8.186, 21.665], [7.511, 8.199, 21.869], [2.442, 9.902, 17.733], [8.994, 2.881, 14.692], [6.39, 3.792, 16.703], [4.782, 4.691, 21.657], [1.929, 2.948, 23.669], [3.692, 10.03, 19.932], [4.908, 1.165, 19.528], [9.17, 9.977, 19.994], [2.317, 2.803, 18.177], [10.041, 8.21, 21.674], [3.351, 4.687, 18.156], [7.505, 4.7, 21.857], [3.373, 6.443, 22.14], [7.176, 2.945, 23.669], [8.623, 6.449, 22.153], [0.785, 4.698, 23.247], [2.373, 6.603, 18.114], [4.788, 1.188, 21.662], [1.367, 8.477, 18.792], [4.738, 6.437, 23.619], [4.969, 8.107, 19.544], [6.476, 9.191, 17.025], [10.057, 8.014, 19.456], [7.693, 10.009, 18.385], [4.734, 2.944, 23.616], [1.101, 9.92, 16.362], [5.134, 1.358, 14.461], [0.791, 8.199, 23.257], [0.786, 1.198, 23.252], [1.418, 3.093, 16.527], [3.374, 9.944, 22.146], [7.181, 6.442, 23.678], [8.618, 2.949, 22.144], [6.253, 9.798, 19.748], [9.991, 9.957, 23.638], [3.369, 2.945, 22.139], [3.629, 2.796, 20.005], [3.759, 8.121, 17.982], [6.099, 3.178, 19.43], [7.591, 2.903, 18.117], [6.355, 1.143, 17.864], [6.031, 4.693, 23.245], [-0.308, 1.383, 19.568], [8.627, 9.949, 22.158], [2.259, 8.197, 21.862], [4.824, 4.786, 19.559], [1.388, 0.913, 18.716], [8.843, 6.456, 20.08], [3.243, 1.216, 9.475], [3.747, 9.727, 16.012], [8.957, 4.32, 17.775], [-0.044, 4.924, 15.55], [2.608, 2.535, 11.424], [0.515, 1.449, 15.001], [1.228, 10.403, 13.364], [6.239, 5.107, 15.391], [8.367, 8.321, 15.502], [4.74, 3.032, 12.415], [8.895, 1.232, 17.996], [1.846, 6.497, 16.296], [1.141, 3.638, 11.511], [9.814, 6.089, 11.974], [8.957, 8.481, 17.89], [3.798, 1.23, 17.751], [6.968, 10.201, 14.75], [2.06, 8.376, 14.788]]}, "run_times": ["melt and quench of 2 cells with the learned potential PET-MAD, 64 runs (162 atoms): 2,706 to 5,179 s each on 4 vCPUs (AMD EPYC, Intel Xeon).", "r²SCAN relaxation, 128 runs (162 atoms): 121 to 1,333 s each on 16 vCPUs (AMD EPYC, Intel Xeon).", "HSE06 single point, 4 runs (162 atoms): 609 to 1,243 s each on 16 vCPUs (AMD EPYC, Intel Xeon)."]}